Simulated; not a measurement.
{"formula": "Ba2(O2)F2", "space_group": "C2/m", "property": "infrared spectrum", "method": {"name": "r²SCAN, from the harmonic vibrations at Γ and the Born charges", "program": "dft", "known_error": "In our tests of r²SCAN on 200 measured infrared and Raman lines of 41 crystals, half of the frequencies were within 1.6% and nine in ten within 7%, soft ones worst, but no intensity was compared with a measurement."}, "notes": ["By symmetry, the optical modes are 5Ag + 4Bg, seen in Raman spectra alone; and 2Au + 4Bu, seen in infrared spectra alone.", "Only a few kinds of bond are examined in naming a mode's motion, so it may also stretch others.", "The lines are at their harmonic, transverse frequencies. Stability away from Γ wasn't calculated. Intensities are areas, averaged over directions and for a mole of the formula as it's written. A relative one has the largest as 100, and is null where symmetry forbids the line. Brackets give the direction of the field that is absorbed. Only the main shares of the kinetic energy are given.", "The remaining notes are on the crystal's structure and ground state.", "The gap in r²SCAN is typically 20 to 30% too narrow, by our tests."], "caution": "Some of these results are doubtful; see the notes after them.", "values": {"infrared_active_lines": 6, "strongest_line_cm-1": 188, "its_intensity_km_per_mol": 406, "total_intensity_km_per_mol": 1454, "highest_polar_longitudinal_frequency_cm-1": 379, "lines": [{"frequency_cm-1": 67, "symmetry": "Bg", "relative_intensity": null, "raman_active": true, "kinetic_energy": "Ba 78%, O 16%"}, {"frequency_cm-1": 83, "symmetry": "Ag", "relative_intensity": null, "raman_active": true, "kinetic_energy": "Ba 96%"}, {"frequency_cm-1": 135, "symmetry": "Bg", "relative_intensity": null, "raman_active": true, "kinetic_energy": "O 81%, Ba 18%", "motion": "turns O₂ groups"}, {"frequency_cm-1": 161, "symmetry": "Ag", "relative_intensity": null, "raman_active": true, "kinetic_energy": "Ba 96%"}, {"frequency_cm-1": 167, "symmetry": "Bu (⊥ b)", "relative_intensity": 48, "raman_active": false, "kinetic_energy": "F 88%"}, {"frequency_cm-1": 180, "symmetry": "Ag", "relative_intensity": null, "raman_active": true, "kinetic_energy": "F 95%"}, {"frequency_cm-1": 181, "symmetry": "Au (∥ b)", "relative_intensity": 75, "raman_active": false, "kinetic_energy": "O 85%", "motion": "shifts O₂ groups"}, {"frequency_cm-1": 188, "symmetry": "Bu (⊥ b)", "relative_intensity": 100, "raman_active": false, "kinetic_energy": "O 42%, F 40%, Ba 18%"}, {"frequency_cm-1": 208, "symmetry": "Au (∥ b)", "relative_intensity": 40, "raman_active": false, "kinetic_energy": "F 87%"}, {"frequency_cm-1": 217, "symmetry": "Bu (⊥ b)", "relative_intensity": 82, "raman_active": false, "kinetic_energy": "O 66%, F 24%", "motion": "shifts O₂ groups"}, {"frequency_cm-1": 236, "symmetry": "Ag", "relative_intensity": null, "raman_active": true, "kinetic_energy": "F 97%"}, {"frequency_cm-1": 239, "symmetry": "Bg", "relative_intensity": null, "raman_active": true, "kinetic_energy": "F 92%"}, {"frequency_cm-1": 282, "symmetry": "Bg", "relative_intensity": null, "raman_active": true, "kinetic_energy": "O 97%", "motion": "turns O₂ groups"}, {"frequency_cm-1": 319, "symmetry": "Bu (⊥ b)", "relative_intensity": 11, "raman_active": false, "kinetic_energy": "O 73%, F 26%", "motion": "shifts O₂ groups"}, {"frequency_cm-1": 881, "symmetry": "Ag", "relative_intensity": null, "raman_active": true, "kinetic_energy": "O 100%", "motion": "stretches O–O"}]}, "structure": {"cell": {"a": 6.903, "b": 4.712, "c": 6.966, "beta": 93.76}, "sites": [["Ba", "4i", 0.1976, 0, 0.7599], ["O", "4g", 0, 0.342, 0], ["F", "4i", 0.1824, 0, 0.3742]], "relaxed_in": "r²SCAN", "starting_structure": "a calculated one from the Open Quantum Materials Database"}, "ground_state": {"method": "r²SCAN", "program": "dft", "energy_above_hull_meV_per_atom": 43, "magnetic_order": "none"}, "notes_on_the_results": {"notes": ["The second strongest line, at 217 cm⁻¹, is 82% as strong as the strongest, so a small error could make them change places.", "The Born charges, as means over directions and each element's atoms, are 2.61 for Ba, −1.25 for O and −1.36 for F.", "The remaining notes are on the crystal's structure and ground state.", "Another structure of this formula, one from OQMD in space group C2/m too but with its atoms arranged differently, lies 25 meV per atom below the crystal."]}, "run_times": {"this_property": ["r²SCAN DFPT Γ-point phonons, permittivity and Born charges with their ground state (6 atoms, 96 k-points, further k-points of its own for the field's response): 8 s on 16 vCPUs (AMD EPYC)."]}}